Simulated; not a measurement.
{"fragment": "SiHI2", "formula": "SiHI2", "covered_by": "PF3*, 3 in the cell, or 2.6 a nm²", "face": "NiSi(111)", "about": "Part of a network of reactions for the thermal atomic layer deposition of NiSi on itself. The slab was cut from the crystal at rev-vdW-DF2's lattice (a = 5.156, b = 3.364, c = 5.600 Å), and is 8.2 Å thick, with its lowest 57% of atoms held and Ni and Si outermost. In rev-vdW-DF2 it had the lowest surface energy, by only 1 to 3%, of 39 endings of 9 low-index faces that aren't polar, each in its smallest cell, at chemical potentials midway between those of the film's equilibria with its two neighbouring solids. In rev-vdW-DF2's tests of this slab with Cl, CO and an adatom, a finer k-mesh than the energies' moved an energy of adsorption by up to 0.01 eV (0.8%), a wider cell (where the site was the same) by 0.009 eV (0.7%), and more held layers by 0.03 eV (2.3%), where the percentages are of those energies' mean size.", "method": "Plane-wave PAW DFT in our DFT code. rev-vdW-DF2 made the structures and vibrations, from starts that learned potentials proposed, and r²SCAN+rVV10, optB88-vdW and RPBE are single points on those structures. optB88-vdW is close kin to rev-vdW-DF2, so their agreement shows little. RPBE has no dispersion, so it binds large fragments too weakly, to the slab and to each other. A star marks what is adsorbed. Energies are electronic, with no zero-point energy unless they say so. PET-MAD ran with D3 dispersion. The slab is Ni42Si48, with its lowest 51 atoms held, in a cell of 1.16 nm² by 25 Å, with a dipole correction. Its k-mesh is 2×2 shifted for structures and 3×3 shifted for energies, which are extrapolated from a Gaussian smearing of 0.2 eV. Each energy had a search for lower electronic states. rev-vdW-DF2's also tested for a magnet, and the other methods have spin only where it found one. In a bond or a structure the slab's atoms are marked (s) and the layer's (l), and z is from the slab's highest atom under the layer alone. Atoms count as bonded within 1.22 times the sum of their covalent radii plus 0.1 Å, and hollows of different stacking aren't told apart. Wavenumbers are with the slab held still, so by the reduced mass the stretch of a bond to one of its atoms is too low, by up to about half where that atom is much the lighter. The layer is held still too, so the stretch of a heavy atom's bond to one of its light atoms can be several times too low. The layer's copies are spectators, and whatever the equation names is added to them. Every structure has that same count, which stay whole on the slab but are arranged anew, and its energy is taken against the layer alone, as its own search arranged it, which needn't be the lowest way. What is added can squeeze the spectators into the rest of a small cell, which can cost more than on a wide face at this coverage. Only a metal atom that is added, bare or in a complex, may bond to spectators, and not if one of its ligands is their like. Any other bond to one counts as another species, and so as another step. Whether such a layer would form, or last at a process's temperature, isn't tested here.", "the_layer_alone_in_rev-vdW-DF2": {"copies_by_their_bonds": {"P to 1 Ni": 3}}, "known_errors": ["Against 9 binding energies of H, O and small molecules on Ru, Rh and Ir, derived from measurements, the mean absolute error was 0.33 eV (29% of the mean size) in rev-vdW-DF2, 0.49 (43%) in r²SCAN+rVV10, 0.33 (29%) in optB88-vdW and 0.29 (25%) in RPBE. In rev-vdW-DF2, all of them were too strong. RPBE's error is mostly that of NH₃ and two alkanes, which it binds too weakly or not at all. In rev-vdW-DF2, 7 differences between them of over 0.2 eV (0.61 on average) were 25% off, and 100% had the right sign. So rev-vdW-DF2 missed our pass mark (0.2 eV and 25%, with differences under 50% off and 85% right in sign). Trends between faces are barely tested. No measured case had a halogen, a precursor or a large ligand, or was on Mo or a compound.", "That check is of clean faces. Among spectators only two values were checked, water's binding among O on Ru and CO's barrier to burning among O on Rh (with 0.44 of a layer, against the measured 0.5), and the mean absolute error was 0.18 eV (20% of the mean size) in rev-vdW-DF2, 0.33 (37%) in r²SCAN+rVV10, 0.18 (21%) in optB88-vdW and 0.27 (30%) in RPBE. These are too few for a pass.", "A lower arrangement may exist. A fragment that is no step's reactant has seldom had such a start.", "Of 161 random states and tops on covered faces, a search twice as long from another seed found one lower by over 0.1 eV for 29 (18%), by 1.12 eV at most, and only a higher one for 25. It found one for 1 of the 2 that had none.", "In 14 random cases with no spin in the narrower cells, VASP's r²SCAN+rVV10 gave the saddles' heights over their two ends within 0.008 eV of this program's on average (1.0% of their mean size), and 0.04 eV at worst."], "search": "The learned potential PET-MAD relaxed 62 starts, and then 32 changes to the lowest. Some were set aside, as it broke up (9 starts). Another learned potential relaxed the lowest again. DFT relaxed 5 of the proposed structures.", "reaction": "2 HI(g) + SiH4(g) → SiHI2* + 2.5 H2(g)", "its_energy_eV": {"covered": {"rev-vdW-DF2": -2.51, "r²SCAN+rVV10": -2.77, "optB88-vdW": -2.57, "RPBE": -0.98, "range": "1.79 eV, 81% of their mean size (0.26 eV without RPBE)", "signs": "agree"}, "clean": {"rev-vdW-DF2": -2.79, "r²SCAN+rVV10": -2.93, "optB88-vdW": -2.8, "RPBE": -1.67}}, "rise_from_the_clean_face_eV": {"rev-vdW-DF2": 0.28, "r²SCAN+rVV10": 0.17, "optB88-vdW": 0.23, "RPBE": 0.69, "range": "0.52 eV, 152% of their mean size (0.11 eV without RPBE)", "signs": "agree"}, "in_rev-vdW-DF2": {"bonded": "Si to 1 Si; I to 1 Si", "bonded_on_the_clean_face": "Si to 1 Ni; I to 1 Si", "bonds_to_the_slab_Å": {"Si2–Si(s)": [2.35], "I4–Si(s)": [2.92]}, "own_bonds_Å": {"I1–Si2": 2.49, "Si2–H3": 1.49, "Si2–I4": 2.6}, "bader_charge_e": -0.15, "bader_charges_e": {"I1": -0.43, "Si2": 1.2, "H3": -0.6, "I4": -0.32}, "work_function_eV": {"the_layer_alone": 5.04, "with_it": 4.91}, "wavenumbers_cm-1": "27 43 46 64 71 89 222 289 336 587 685 2171", "to_the_nearest_spectators_Å": ["I4–F(l) 3.24", "I1–F(l) 3.68", "I4–P(l) 3.92"], "structure_Å": "I1 0.00 0.00 3.44; Si2 -0.67 1.77 1.82; H3 -2.10 1.99 2.14; I4 0.31 4.08 2.51; Si(s) 0.35 1.28 -0.24; Si(s) 1.74 4.03 -0.04; F(l) 3.03 2.48 3.25; F(l) -3.62 -0.22 2.84; P(l) -3.38 5.33 2.10"}, "doubts": ["Some of these results are doubtful; see the notes after them."], "notes_on_the_results": {"doubts": ["In rev-vdW-DF2 1 of 5 starts of SiHI2* didn't stay as they were. The lowest of those became SiH* + 2 I*, 1.33 eV below the given state, which may be short-lived.", "In rev-vdW-DF2 1 of 5 starts of SiHI2* on the clean face didn't stay as they were. The lowest of those became SiI2* + H*, 0.13 eV below the given state, which may be short-lived."]}, "run_times": ["a search for a fragment's layers with the learned potential PET-MAD (126 atoms): 3,081 s on 16 vCPUs (AMD EPYC).", "anneals by molecular dynamics, and relaxations with a learned potential, and not DFT (102 atoms): 28 s on one shared H100.", "relaxations with a learned potential, and not DFT, 2 runs (102 to 106 atoms): 1 to 2 s each on one shared H100.", "rev-vdW-DF2 relaxation of a slab in our DFT code, 10 runs (102 to 106 atoms): 90 to 590 s each on 16 vCPUs (AMD EPYC, Intel Xeon).", "rev-vdW-DF2 single point on a slab in our DFT code, with a search for lower electronic states, 4 runs (102 to 106 atoms): 101 to 802 s each on 16 vCPUs (AMD EPYC, Intel Xeon).", "a search for a fragment's poses with the learned potential PET-MAD (94 atoms): 445 s on 16 vCPUs (AMD EPYC).", "a search for a fragment's poses among spectators with the learned potential PET-MAD (106 atoms): 415 s on 16 vCPUs (AMD EPYC).", "r²SCAN+rVV10 single point on a slab in our DFT code, with a search for lower electronic states, 2 runs (102 to 106 atoms): 225 to 553 s each on 16 vCPUs (AMD EPYC, Intel Xeon).", "optB88-vdW single point on a slab in our DFT code, with a search for lower electronic states, 2 runs (102 to 106 atoms): 51 to 63 s each on 16 vCPUs (AMD EPYC).", "RPBE single point on a slab in our DFT code, with a search for lower electronic states, 2 runs (102 to 106 atoms): 51 to 132 s each on 16 vCPUs (AMD EPYC, Intel Xeon).", "rev-vdW-DF2 force constants of an adsorbate by finite differences in our DFT code (106 atoms): 1,035 s on 16 vCPUs (Intel Xeon)."]}